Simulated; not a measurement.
{"formula": "LaPtAu11", "space_group": "C2/m", "property": "Mössbauer parameters", "of": {"nucleus": "197Au"}, "method": {"name": "r²SCAN", "program": "dft", "known_error": "Those of linear gold(I) were 11 to 38% too small, and those of square-planar gold(III) up to 1.9 mm/s off, most of all where the measured one is near zero."}, "notes": ["Spin–orbit coupling is left out, which can move the gradients at and beside Pt and Au. In our tests it moved some heavy elements' by next to nothing, and Bi's in Bi₂Se₃ by over half.", "Where the asymmetry is near 1, the signs and Vzz's axis say little."], "structure": {"cell": {"a": 5.625, "b": 13.503, "c": 7.061, "beta": 111.8}, "sites": [["La", "2a", 0, 0, 0], ["Pt", "2c", 0, 0, 0.5], ["Au", "2d", 0, 0.5, 0.5], ["Au", "4e", 0.25, 0.25, 0], ["Au", "8j", 0.1085, 0.3928, 0.2155], ["Au", "8j", 0.1593, 0.1711, 0.3498]], "relaxed_in": "r²SCAN", "starting_structure": "a calculated one from the Alexandria database"}, "values": {"sites": {"Au1": {"isomer_shift_mm_per_s": null, "quadrupole_splitting_mm_per_s": -2.47, "Vzz_1e21_V_per_m2": -22.0, "asymmetry": 0.6, "Vzz_axis": "at 43° to its shortest bond (to Au)"}, "Au2": {"isomer_shift_mm_per_s": null, "quadrupole_splitting_mm_per_s": -1.82, "Vzz_1e21_V_per_m2": -15.4, "asymmetry": 0.83, "Vzz_axis": "at 39° to its shortest bond (to Au)"}, "Au3": {"isomer_shift_mm_per_s": null, "quadrupole_splitting_mm_per_s": -2.56, "Vzz_1e21_V_per_m2": -24.0, "asymmetry": 0.15, "Vzz_axis": "at 34° to its shortest bond (to Au)"}, "Au4": {"isomer_shift_mm_per_s": null, "quadrupole_splitting_mm_per_s": -1.9, "Vzz_1e21_V_per_m2": -15.6, "asymmetry": 0.97, "Vzz_axis": "at 27° to its shortest bond (to Pt)"}}}, "ground_state": {"method": "r²SCAN", "program": "dft", "energy_above_hull_meV_per_atom": 32, "magnetic_order": "none"}, "notes_on_the_results": {"notes": ["The parameters are for atoms at rest. Velocities are for the γ ray of 77.3 keV. The splitting has the sign of eQVzz, for the ground level's tabulated quadrupole moment Q of +547 mb (Stone, IAEA, INDC(NDS)-0833, 2021). A site's number counts its element's sites in the structure's order.", "At Au1 the isomer shift comes out as +0.43 mm/s.", "At Au2 the isomer shift comes out as +0.14 mm/s.", "At Au3 the isomer shift comes out as +0.86 mm/s.", "At Au4 the isomer shift comes out as +0.72 mm/s.", "By Löwdin's projections in the DFT code, Au1's d orbitals hold 9.71 electrons, and dxy + dx²−y² − (dxz + dyz)/2 − dz² is +0.04, with z along the axis of Vzz; Au3's d orbitals hold 9.72 electrons, and dxy + dx²−y² − (dxz + dyz)/2 − dz² is +0.03, with z along the axis of Vzz; Au4's d orbitals hold 9.77 electrons, and dxy + dx²−y² − (dxz + dyz)/2 − dz² is +0.01, with z along the axis of Vzz. These counts move charge from anions to cations, so they compare only between sites with like neighbours, and to about 0.03 electron. A positive imbalance makes Vzz more positive, but uneven p orbitals, which aren't counted, often outweigh it.", "The isomer shift is against a source in Pt, from the density at the nucleus by a straight line that is fitted to the measured shifts of 12 sites. It misses those by nearly a fifth of their range, so the shift isn't given as a value."]}, "run_times": {"this_property": ["r²SCAN single point with electric field gradients (13 atoms, 864 k-points): 62 s on 16 vCPUs (Intel Xeon).", "r²SCAN single point with electric field gradients on a coarser k-mesh as a check (13 atoms, 420 k-points): 3.0 min on 4 vCPUs (Intel Xeon).", "r²SCAN single point (13 atoms, 420 k-points): 34 s on 16 vCPUs (AMD EPYC).", "Together these used 37 vCPU-minutes."]}}